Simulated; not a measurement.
{"formula": "Mg3(BO3)(OH)3", "space_group": "P6_3/m", "property": "effective masses", "method": {"name": "r²SCAN without spin–orbit coupling or phonons, as the bare bands' conductivity masses, averaged over each edge's carriers at 300 K", "program": "The DFT code and BoltzTraP2 26.3.1", "known_error": "We have no test on bands as narrow as its holes', whose masses depend strongly on the functional, and whose real carriers often hop as small polarons, while in our tests the electrons' masses of 12 semiconductors were 8% off HSE06's."}, "notes": ["A carrier's mass is the harmonic mean over directions.", "The distance to the next band is the least at one k-point, among the states within 0.1 eV of the edge.", "Coordinates of k are in the reciprocal axes of the conventional cell.", "The remaining notes are on the crystal's structure and ground state.", "The gap in r²SCAN is typically 20 to 30% too narrow, by our tests."], "values": {"electron_mass_mₑ": 0.83, "electron_masses_by_direction_mₑ": {"in the ab plane": 0.9, "along c": 0.72}, "electron_density_of_states_mass_mₑ": 0.79, "effective_density_of_conduction_states_at_300_K_per_cm3": 1.8e+19, "conduction_bottom_at": "Γ", "distance_to_the_next_conduction_band_eV": 2.69, "hole_mass_mₑ": 32, "hole_masses_by_direction_mₑ": {"in the ab plane": 28, "along c": 48}, "hole_density_of_states_mass_mₑ": 36, "effective_density_of_valence_states_at_300_K_per_cm3": 5.5e+21, "valence_top_at": "near k = (0.16, 0.18, 0.23)", "distance_to_the_next_valence_band_eV": 0.0}, "structure": {"cell": {"a": 9.013, "c": 3.15}, "sites": [["Mg", "6h", 0.3767, 0.0336, 0.25], ["H", "6h", 0.1712, 0.1667, 0.25], ["B", "2c", "1/3", "2/3", 0.25], ["O", "6h", 0.1572, 0.6013, 0.25], ["O", "6h", 0.292, 0.2064, 0.25]], "relaxed_in": "r²SCAN", "starting_structure": "a calculated one from the Materials Project"}, "ground_state": {"method": "r²SCAN", "program": "dft", "energy_above_hull_meV_per_atom": 11, "magnetic_order": "none"}, "notes_on_the_results": {"notes": ["The valence band comes within 0.02 eV of its top at Γ too."]}, "run_times": {"this_property": ["r²SCAN single point with band energies, 5 runs (26 atoms, 63 k-points): from 5 s (bands at 35 k-points) to 14 s (bands at 320 k-points) on 16 vCPUs (AMD EPYC), summing to 50 s.", "r²SCAN single point with band energies (26 atoms, 63 k-points, bands at 1 k-point): 13 s on 4 vCPUs (AMD EPYC).", "BoltzTraP2, band interpolation and Boltzmann transport (26 atoms, 6 bands, 246 irreducible k-points): 5 s on 4 vCPUs (Intel Xeon).", "Together these used 15 vCPU-minutes."]}}